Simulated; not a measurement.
{"formula": "BaMgCu", "space_group": "I4/mmm", "property": "optical response and colour of a metal", "method": {"name": "r²SCAN", "program": "dft", "known_error": "In our tests on 21 metals, its reflectance near 633 nm missed the measured one by 4 percentage points in the median, but by 19 to 28 in copper, TiN and AuAl₂, and in an earlier test by 38 in VN."}, "notes": ["The spectrum is that of independent particles, without local fields or spin–orbit coupling. The free electrons' damping isn't calculated, but taken as 0.1 eV. The transitions between bands are smeared by 0.1 eV, and their lifetimes, which would smooth peaks and dips, are left out.", "A reflectance is a flat surface's at normal incidence, and the colour is that of its mirror reflection in daylight. They and ε are means over polarisations. The film is free-standing and has that mean ε, and the sunlight is AM1.5G. The sphere is far smaller than the wavelength, and a value for a range is a mean over photon energy.", "r²SCAN puts the filled d bands of Cu too high, so any transitions from them begin too low, in a true metal by some tenths of an eV. Local fields would change ε most for light polarised perpendicular to its layers.", "The lowest plasmon is taken as the first energy at which ε₁ rises through zero with an ε₂ under 2, or under 5 if that zero is sharp. The strongest peak of energy loss can lie far higher. Over 8 eV ε₁ often grazes zero, so the plasmon can be many eV wide, and another zero could have counted. Its energy hasn't been tested against measurement."], "structure": {"cell": {"a": 4.389, "c": 19.508}, "sites": [["Ba", "4e", 0, 0, 0.1563], ["Mg", "4c", 0, 0.5, 0], ["Cu", "4e", 0, 0, 0.4191]], "relaxed_in": "r²SCAN", "starting_structure": "a calculated one from the Alexandria database"}, "values": {"unscreened_plasma_energy_of_free_electrons_eV": 3.83, "least_unscreened_plasma_energy_over_polarisations_eV": 3.0, "polarisation_of_plasmon_and_onset": "across c", "lowest_plasmon_eV": 8.46, "interband_onset_eV": null, "reflectance_percent": {"450 nm": 58, "550 nm": 60, "633 nm": 69, "650 nm": 71}, "permittivity_at_633_nm": {"ε1": -9.1, "ε2": 7.6}, "interband_ε2": {"0.5 eV": 76, "0.75 eV": 35, "1 eV": 27, "1.25 eV": 24, "1.5 eV": 16, "2 eV": 7.1, "3 eV": 5.0, "5 eV": 2.5}, "plasmonic_quality_−ε1/ε2_at_633_nm": 1.2, "colour_CIELAB": {"L*": 83, "a*": 2, "b*": 3, "C*": 3}, "sunlight_absorbed_by_an_opaque_piece_percent": 32, "daylight_through_a_10_nm_film_percent": 43, "width_of_hyperbolic_range_eV": 0.0, "absorption_of_a_small_sphere_in_water_um2_per_um3": {"400 to 700 nm": 36, "700 to 1350 nm": 5.6}, "mean_interband_ε2_from_800_to_2500_nm": 31}, "ground_state": {"method": "r²SCAN", "program": "dft", "energy_above_hull_meV_per_atom": 84, "magnetic_order": "none"}, "notes_on_the_results": {"notes": ["The free electrons' plasma energy is 3.83 eV (4.2 across c and 3.0 along c). The plasmon is given for light polarised across c, where the crystal conducts best. With the transitions between bands, the lowest plasmon lies at 8.46 eV, where that polarisation's ε₁ rises through zero and ε₂, with the free electrons' part, is 0.73.", "For light polarised across c, the ε₂ of the transitions between bands is already over 1 at 0.3 eV, the lowest energy that is looked at, so no onset is given. A clear window, in which it stays under 1 just above the plasmon, is looked for only where the plasmon lies under 5 eV.", "At 633 nm, by axis, ε is −11 + 6.3i across c and −4.4 + 10i along c. Depending on the polarisation, it reflects 77% across c and 54% along c, a contrast of 24 points by the unrounded values.", "The absorption of a small sphere of it in water has no strong, clear peak between 0.5 and 5 eV, but rises to 131 μm² per μm³ by 5 eV. The sphere's plasmon needs ε₁ near −3.5 and a small ε₂."]}, "run_times": {"this_property": ["r²SCAN single point with independent-particle optics (6 atoms, 400 k-points, 200-point k-mesh for the optics, 103 bands, k·p interpolation between the k-points): 53 s on 4 vCPUs (AMD EPYC)."]}}